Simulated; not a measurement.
{"formula": "Sr2Ir4GaGe3", "space_group": "P-4m2", "property": "relaxed structure and formation energy", "method": {"name": "r²SCAN", "program": "our DFT code", "known_error": "On alloys and other crystals with few anions or none in our tests, it missed measured formation enthalpies by 0.05 eV per atom and volumes by 1.5% on average. Its competing phases and elements may have used any of our builds. Put on one zero, their energies agreed within 0.13 meV per atom in nine of ten, but about one magnetic run in fifty ended in another state."}, "notes": ["A learned potential took the relaxation's first steps, and DFT finished it. No distortion of lower symmetry was looked for, except any that an order of spins or orbitals brings, so the crystal may be unstable against one.", "The values with spin–orbit coupling rest on a further run, with no atom moved. All the others leave it out. In our tests on six compounds, our DFT code and VASP differed by 0.01 eV per atom on average in the coupling's effect on the formation energy.", "The hull is built from a list of measured and predicted phases of these elements, in the same method. Most of those were relaxed by a learned potential and then loosely by DFT, which in a few left the potential's cell as it was.", "In our tests the cohesive energies of 22 transition metals missed by 0.4 eV per atom on average, and a compound carries its elements' errors in proportion.", "The states at the Fermi level are averaged over about 0.1 eV.", "A label such as Ir1 counts that element's sites, in the structure's order.", "The formation energy is relative to fcc Sr (ferromagnetic in r²SCAN, unlike the real metal; the moments lower that metal by about 8 meV per Sr atom), fcc Ir, α-Ga and diamond Ge.", "Our list of phases has no other structure of this formula, so none was compared."], "values": {"formation_energy_eV_per_atom": -0.678, "energy_above_hull_meV_per_atom": 32, "cohesive_energy_eV_per_atom": 5.33, "band_gap_eV": 0.0, "states_at_fermi_level_per_eV_per_atom": 0.39, "unenhanced_sommerfeld_coefficient_mJ_per_K2_per_mol_of_atoms": 0.92, "density_g_per_cm3": 10.9, "volume_Å3_per_atom": 18.76, "magnetic_order": "none", "formation_energy_with_spin_orbit_eV_per_atom": -0.657, "band_gap_with_spin_orbit_eV": 0.0, "states_at_fermi_level_with_spin_orbit_per_eV_per_atom": 0.41, "dimensions_of_bonding": 3, "is_polar": false, "nearest_neighbours_Å": {"Ir–Ge": 2.49, "Ir–Ga": 2.52, "Sr–Ir": 3.26}, "neighbours": {"Sr": "8 Ir (4 at 3.26 and 4 at 3.35 Å), 6 Ge (4 at 3.27 and 2 at 3.35 Å) and 2 Ga at 3.35 Å [1 more Ge at 3.89 Å]", "Ir1 and Ir2": "4 Ge at 2.49 Å, 4 Ir at 3.01 Å and 4 Sr at 3.35 Å", "Ir3": "2 Ga at 2.52 Å, 3 Ge (2 at 2.52 and 1 at 2.53 Å) and 4 Sr at 3.26 Å", "Ga": "4 Ir at 2.52 Å, 4 Ge at 3.01 Å and 4 Sr at 3.35 Å [distorted cuboctahedron]", "Ge1": "4 Ir at 2.52 Å, 4 Ga at 3.01 Å and 4 Sr at 3.35 Å [distorted cuboctahedron]", "Ge2": "5 Ir (4 at 2.49 and 1 at 2.53 Å) and 4 Sr at 3.27 Å [1 more Sr at 3.89 Å]"}, "shortest_distances_of_other_pairs_Å": {"Ge–Ge": 3.98}, "lowest_mixture_of_other_formulas": [{"formula": "SrIr2Ge2", "space_group": "I4/mmm", "share_of_atoms": 0.75, "formation_energy_eV_per_atom": -0.721, "structure_is_from": "the Materials Project"}, {"formula": "SrIr2Ga2", "space_group": "Fddd", "share_of_atoms": 0.25, "formation_energy_eV_per_atom": -0.674, "structure_is_by_analogy": true}], "energy_above_that_mixture_meV_per_atom": 32}, "structure": {"cell": {"a": 4.258, "c": 10.348}, "sites": [["Sr", "2g", 0, 0.5, 0.25], ["Ir", "1a", 0, 0, 0], ["Ir", "1b", 0.5, 0.5, 0], ["Ir", "2g", 0, 0.5, 0.6296], ["Ga", "1c", 0.5, 0.5, 0.5], ["Ge", "1d", 0, 0, 0.5], ["Ge", "2g", 0, 0.5, 0.8744]], "relaxed_in": "r²SCAN", "before_relaxation": {"source": "a calculated one from the Alexandria database", "space_group": "P-4m2", "cell": {"a": 4.298, "c": 10.427}, "sites": [["Sr", "2g", 0, 0.5, 0.2494], ["Ir", "1a", 0, 0, 0], ["Ir", "1b", 0.5, 0.5, 0], ["Ir", "2g", 0, 0.5, 0.63], ["Ga", "1c", 0.5, 0.5, 0.5], ["Ge", "1d", 0, 0, 0.5], ["Ge", "2g", 0, 0.5, 0.8737]]}}, "notes_on_the_results": {"notes": ["No lower state came from starting with parallel or opposed spins."]}, "run_times": {"relaxation_and_ground_state": ["The learned potential PET-MAD, first guess at the structure, which DFT may not use (10 atoms): 11 s on 4 vCPUs (AMD EPYC).", "Our DFT code, r²SCAN single point, 8 runs (10 atoms): from 10 s (196 k-points, light settings) to 29 s (192 k-points, spin-polarised, light settings) on 4 vCPUs (AMD EPYC), summing to 2.6 min.", "Our DFT code, r²SCAN single point, 4 runs (20 atoms, spin-polarised, light settings): from 17 s (98 k-points) to 29 s (96 k-points) on 16 vCPUs (AMD EPYC), summing to 84 s.", "Our DFT code, r²SCAN relaxation (10 atoms, 196 k-points, 5 steps): 36 s on 4 vCPUs (Intel Xeon).", "Our DFT code, r²SCAN single point with band energies (10 atoms, 256 k-points, bands at 126 k-points): 18 s on 16 vCPUs (AMD EPYC).", "Our DFT code, r²SCAN single point with density of states (10 atoms, 147 k-points, 1,176-point k-mesh for the density of states): 32 s on 4 vCPUs (AMD EPYC).", "Our DFT code, r²SCAN+SOC single point with density of states (10 atoms, 147 k-points, 1,176-point k-mesh for the density of states): 39 s on 16 vCPUs (AMD EPYC).", "Together these used 53 vCPU-minutes."]}}